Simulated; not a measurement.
{"formula": "CrSbSe3", "space_group": "P2_1/m", "property": "lattice thermal conductivity", "of": {"temperature_K": 600}, "method": {"name": "the phonons' Boltzmann equation with three-phonon, four-phonon and isotope scattering but none by spins, and wave-like tunnelling between branches, on forces from r²SCAN+rVV10", "program": "The DFT code, phono3py 4.13 and FourPhonon 1.3, with our own scripts for the force constants", "known_error": "In our test of r²SCAN+rVV10 near 300 K on 14 crystals of layers or chains, and none of molecules, it was typically a factor of 1.4 from the measured value, and mostly too high. None of those was a metal or a magnet, or held hydrogen."}, "notes": ["The crystal is taken as perfectly ordered, and any mixing of its elements on one kind of site, as in a solid solution, would usually lower the conductivity, and greatly if their masses differ widely.", "The conductivity is a mean over directions, for the perfect lattice as it is at 0 K, whether or not that survives to this temperature.", "The force constants were fitted to the forces in 142 randomly displaced supercells, without the long-range forces of Born charges, for which the crystal's gap in r²SCAN+rVV10 is too narrow.", "Across weak bonds the value is the least sure: in three layered crystals, other random supercells moved it by 11 to 24%, and the ratio of the best direction to the worst by up to 37%.", "The forces are those of the ferromagnetic state that was calculated, at 0 K. Heat that the spins carry is left out, and so is their scattering of phonons. That scattering would lower the lattice's part, above all where the spins are disordered. In our test at 300 K, MnF₂, MnO and MnTe, and NiO and Fe₂O₃ with a U, came out at 0.7 to 1.4 times their measured conductivities, but Cr₂O₃ at 3.4 times.", "The strongest bonds set the cubic forces' share, which says little of a loosely held atom.", "The carriers' medians are weighted by the heat that each mode carries, and that of the free path needn't be the product of the other two. These medians follow whichever modes still carry the heat, so more scattering can raise them.", "The carriers' speed along a direction is only its part that way, and the figures that name no direction are of the mean.", "Branches are counted from the lowest at each wavevector.", "The phonons' mesh has 945 wavevectors, and a listed mode's share of the heat is that of all its equivalent wavevectors together. The modes nearest Γ also stand for the longer waves that the mesh misses, so their shares, and those of the lowest frequencies, depend on the mesh.", "Tunnelling between branches is in the conductivity, and is left out of the shares of the heat and of the medians.", "An element's sites are numbered in the order in which the structure lists them.", "The heat capacity and the diffusivity too are the vibrations' alone.", "Wavevectors q are in the reciprocal axes of the conventional cell.", "The values leave out spin–orbit coupling.", "The remaining notes are on the crystal's structure and ground state.", "r²SCAN+rVV10 can choose the wrong magnetic order, or give one to a crystal that really has none."], "caution": "The crystal's structure or ground state is in some doubt; see the notes after the results.", "structure": {"cell": {"a": 6.75, "b": 3.789, "c": 9.477, "beta": 90.03}, "sites": [["Cr", "2e", 0.0733, 0.25, 0.3312], ["Sb", "2e", 0.4179, 0.25, 0.6987], ["Se", "2e", 0.0713, 0.25, 0.8242], ["Se", "2e", 0.3858, 0.25, 0.1601], ["Se", "2e", 0.7942, 0.25, 0.5121]], "relaxed_in": "r²SCAN+rVV10", "starting_structure": "a calculated one from the Alexandria database"}, "values": {"conductivity_W_per_m_K": 2.4, "conductivity_by_axis_W_per_m_K": {"a": 2.6, "b": 4.1, "c": 0.56}, "isotopically_pure_conductivity_W_per_m_K": 2.5, "conductivity_in_100_nm_grains_W_per_m_K": 1.7, "conductivity_by_axis_within_one_100_nm_grain_W_per_m_K": {"a": 1.7, "b": 3.1, "c": 0.31}, "frequency_below_which_heat_is_carried_in_100_nm_grains_cm-1": {"50%": 45, "90%": 106}, "percent_of_heat_by_the_lowest_three_branches_in_100_nm_grains": 70, "lattice_thermal_diffusivity_mm2_per_s": 1.4, "isochoric_heat_capacity_MJ_per_m3_K": 1.69, "heat_carriers": {"median_free_path_nm": 31, "median_speed_km_per_s": 2.0, "median_lifetime_ps": 13, "percent_of_heat_capacity_that_carries_half_the_heat": 1.1}, "heat_carriers_along_the_best_direction": {"median_speed_km_per_s": 1.6, "median_lifetime_ps": 10, "percent_of_heat_capacity_that_carries_half_the_heat": 1.3}, "heat_carriers_along_the_worst_direction": {"median_speed_km_per_s": 1.3, "median_lifetime_ps": 54, "percent_of_heat_capacity_that_carries_half_the_heat": 0.06}, "frequency_below_which_heat_is_carried_cm-1": {"50%": 34, "90%": 92}, "percent_of_heat_by_frequency_cm-1": {"0 to 20": 17, "20 to 40": 39, "40 to 60": 20, "60 to 80": 9, "80 to 100": 6, "100 to 120": 4, "over 120": 4}, "percent_of_heat_by_branch": {"1": 23, "2": 28, "3": 27, "4": 3, "5": 2, "6": 3, "7 to 30": 13}, "modes_that_carry_the_most_heat": [{"branch": 3, "at": "q = (0, 1/15, 1/7)", "equivalent_wavevectors": 4, "frequency_cm-1": 26, "speed_km_per_s": 3.8, "lifetime_ps": 34, "percent_of_heat": 2.6}, {"branch": 3, "at": "q = (0, 1/15, 0)", "equivalent_wavevectors": 2, "frequency_cm-1": 25, "speed_km_per_s": 4.1, "lifetime_ps": 43, "percent_of_heat": 2.4}, {"branch": 3, "at": "q = (1/9, 0, 0)", "equivalent_wavevectors": 2, "frequency_cm-1": 21, "speed_km_per_s": 3.8, "lifetime_ps": 50, "percent_of_heat": 2.2}, {"branch": 2, "at": "q = (1/9, 0, 0)", "equivalent_wavevectors": 2, "frequency_cm-1": 13, "speed_km_per_s": 2.3, "lifetime_ps": 120, "percent_of_heat": 2.0}, {"branch": 3, "at": "q = (1/9, 1/15, 0)", "equivalent_wavevectors": 4, "frequency_cm-1": 32, "speed_km_per_s": 3.8, "lifetime_ps": 24, "percent_of_heat": 1.8}, {"branch": 2, "at": "q = (0, 1/15, 0)", "equivalent_wavevectors": 2, "frequency_cm-1": 14, "speed_km_per_s": 2.4, "lifetime_ps": 79, "percent_of_heat": 1.6}, {"branch": 3, "at": "q = (1/9, 1/15, −1/7)", "equivalent_wavevectors": 4, "frequency_cm-1": 33, "speed_km_per_s": 3.6, "lifetime_ps": 22, "percent_of_heat": 1.4}, {"branch": 2, "at": "q = (0, 1/15, 1/7)", "equivalent_wavevectors": 4, "frequency_cm-1": 16, "speed_km_per_s": 2.2, "lifetime_ps": 51, "percent_of_heat": 1.4}], "heat_capacity_weighted_anharmonic_linewidth_percent_of_frequency": 2.5, "cubic_forces_at_classical_thermal_displacements_percent_of_harmonic": 26, "four_phonon_percent_of_heat_carrying_phonons_scattering": 8, "tunnelling_percent_of_conductivity": 5}, "ground_state": {"method": "r²SCAN+rVV10", "program": "dft", "energy_above_hull_meV_per_atom": 46, "magnetic_order": "ferromagnetic", "kind_of_order_is_decided_in_this_method": false}, "notes_on_the_results": {"notes": ["The conductivity would be 10% higher without four-phonon scattering, and 5% lower in the relaxation-time approximation.", "Our own correction for the longest sound waves, which phono3py's mesh samples poorly, gives 11% of the conductivity.", "The grains' walls are taken to scatter every phonon. The conductivity in grains includes 0.11 W/(m K) of tunnelling, which was calculated again with the walls' scattering added to the modes' widths. The values by axis within one grain include tunnelling.", "Tunnelling isn't calculated again for the mean values without four-phonon scattering and with one isotope of each element, but is held at 0.11 W/(m K).", "By the fitted force constants, the lowest optical mode at Γ is 54 cm⁻¹, moving the atoms mostly along b, with 66% of its kinetic energy on Sb and 33% on Se (29% on Se2); and the lowest mode of the waves that double the cell, at q = (0, 0, 1/2), is 14 cm⁻¹, moving the atoms mostly along b, with 58% of its kinetic energy on Se (20% on Se3 and 19% on Se1), 30% on Sb and 13% on Cr. Under 40 cm⁻¹ the fit can be off by tens of cm⁻¹, and can hide a weak instability. A mode can be low because its atoms are heavy, so these shares needn't show which atom is held most loosely.", "A separate calculation of its harmonic spectrum, by frozen waves, found no imaginary mode at its own wavevectors.", "The remaining notes are on the crystal's structure and ground state.", "The crystal lies 46 meV per atom above another structure of this formula, one from the Materials Project in space group Pnma.", "The magnetic order is undecided, since the lowest states are too close to rank with confidence.", "The gap depends on the order: in r²SCAN+rVV10 and on the same k-points, another state, with opposed spins and no net moment, has a gap that is 0.22 eV wider.", "Calculated moments can open a gap as narrow as this crystal's in one that is really a metal, as r²SCAN's do in TaSe₂, though a real gap may also be wider."]}, "run_times": {"this_property": ["Drawing of randomly displaced supercells: 2 s on 4 vCPUs (AMD EPYC).", "r²SCAN+rVV10 single point, 146 runs (spin-polarised): from 31 s (30 atoms, 36 k-points) to 4.7 min (50 atoms, 24 k-points) on 16 vCPUs, summing to 3.9 h.", "phono3py and FourPhonon, phonon Boltzmann transport with three-phonon scattering and randomly sampled four-phonon processes, after a fit of force constants to given forces (10 atoms, 945 three-phonon q-points): 7.0 min on 16 vCPUs (AMD EPYC).", "Together these used 65 vCPU-hours."]}}